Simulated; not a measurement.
{"formula": "YOF", "space_group": "P2_1/c", "property": "orbital make-up of the electronic states", "method": {"name": "r²SCAN, with Löwdin's projections of the states", "program": "our DFT code", "known_error": "In our tests on 61 crystals, our DFT code and VASP agreed within 0.05 eV on a centre and 1 point on a share nine times in ten, but another choice of orbitals often changes a share by 10 to 60% of itself, and typically moves a centre by 0.1 eV, or by 0.3 for an early metal's d and 0.7 for a metal's p."}, "notes": ["Our DFT code projects the states on free atoms' orbitals, made orthogonal by Löwdin's method, and our own script averages over energy, so counts and shares are approximate.", "A shell's centre is the mean energy of the middle 80% of its filled states, over all its element's atoms, and its marks are the means around their 10% and 90% points. Its count includes its share of the bonds, so a formally empty shell has one too.", "What a shell has below the lowest energy that is counted, as in the 2s bands of N, O and F, is left out, so its count can be short.", "Energies are from the valence-band top, and states are counted down to −12 eV. A shell may have gaps between its marks, so its centre is a mean and needn't be a level. Weight in a distant band can pull a mark far out, and the centre too.", "The shares of the highest filled and the lowest empty state are means over any states that are degenerate with them. Those within 0.3 eV can differ, since a flatter band nearby can outweigh that state.", "The d shell of Y is wide enough to take in part of the neighbours' states, so its weight in the filled states can be too high.", "The remaining notes are on the crystal's structure and ground state.", "The gap in r²SCAN is typically 20 to 30% too narrow, by our tests."], "caution": "Some of these results are doubtful; see the notes after them.", "values": {"filled_shells": {"Y 4d": {"electrons_per_atom": 1.1, "centre_eV": -2.48, "lower_mark_eV": -4.4, "upper_mark_eV": -0.9}, "O 2p": {"electrons_per_atom": 4.9, "centre_eV": -1.3, "lower_mark_eV": -2.3, "upper_mark_eV": -0.3}, "F 2p": {"electrons_per_atom": 5.6, "centre_eV": -3.81, "lower_mark_eV": -4.6, "upper_mark_eV": -2.7}}, "shares_within_0.3_eV_of_the_valence_band_top_percent": {"O 2p": 91, "Y 4d": 5, "F 2p": 1, "the rest": 3}, "shares_within_0.3_eV_of_the_conduction_band_bottom_percent": {"Y 4d": 16, "O 2p": 2, "F 2p": 1, "the rest": 81}, "shares_of_the_highest_filled_state_percent": {"O 2p": 93, "Y 4d": 4, "F 2p": 1, "the rest": 2}, "shares_of_the_lowest_empty_state_percent": {"Y 4d": 8, "the rest": 92}}, "structure": {"cell": {"a": 5.607, "b": 5.502, "c": 5.596, "beta": 99.7}, "sites": [["Y", "4e", 0.1953, 0.0245, 0.2863], ["O", "4e", 0.036, 0.7478, 0.51], ["F", "4e", 0.4468, 0.1868, 0.6422]], "relaxed_in": "r²SCAN", "starting_structure": "a calculated one from the Alexandria database"}, "ground_state": {"method": "r²SCAN", "program": "our DFT code", "energy_above_hull_meV_per_atom": 6, "magnetic_order": "none"}, "notes_on_the_results": {"notes": ["The rest of the states lies in shells that aren't named, such as most elements' outer s, or in no orbital, as between the atoms. At the conduction-band bottom it is so large that the named shells are a poor description. Most metals' empty p shells aren't projected on, so their neighbours' counts and shares take in part of that weight.", "The remaining notes are on the crystal's structure and ground state.", "The crystal lies 6 meV per atom above another structure of this formula, a measured one (COD 2106385) in space group R-3m."]}, "run_times": {"this_property": ["Our DFT code, r²SCAN single point with density of states (12 atoms, 5×5×5 k-mesh, 10×10×10 k-mesh for the density of states): 20 s on 16 vCPUs (AMD EPYC)."]}}